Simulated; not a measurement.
{"conductor": "Mo (bcc)", "boundary": "Σ9 (114)[1-10] symmetric tilt boundary", "disorientation_deg": 38.9, "guest": "H", "series": ["The resistance that guests add to the Σ9 (114)[1-10] symmetric tilt boundary of Mo (bcc)", "The resistance that H adds to conductors' grain boundaries"], "method": "Landauer transmission at zero bias between two semi-infinite perfect crystals, from plane-wave PAW DFT in our DFT code, in r²SCAN, PBEsol and LAK (the meta-GGA of Lebeda, Aschebrock and Kümmel), all on one structure. The junction's potential comes from a slab of 67 atoms, with about 15 Å or more of each crystal, k-points that span 38 Å or more, a Gaussian smearing of 0.1 eV and no search for lower electronic states. The program then solved that slab again with Fermi–Dirac occupations at 300 K, on k-points that it chose for an error of 1% in the resistance (392 inequivalent ones in r²SCAN, where the table of runs counts the first run's). Each crystal's potential comes from a bulk run of its own. The plane waves fade out smoothly around 510 eV in r²SCAN, 480 eV in PBEsol and 570 eV in LAK. The conductance per area, G, is averaged over the electrons' energies at 300 K, with the atoms at rest, and is summed over 1,415 inequivalent k-points in r²SCAN, which the program refined. With G₁ and G₂ the perfect crystals' ballistic conductances, the specific resistance is 1/G − (1/G₁ + 1/G₂)/2, a formula that takes the arriving electrons' directions to be randomised. 1 fΩ m² is 10⁻¹⁵ Ω m². Those sizes and methods are of the cell with 4.75 guests per nm². The clean boundary has the same cutoffs, in its own repeat.", "structure_found_by": "The clean boundary is flat, ordered and at 0 K. 4,079 trials on interatomic potentials, ranked by the learned potential PET-MAD, proposed its forms. r²SCAN relaxed the best in a periodic bicrystal, whose boundaries are about 14 Å apart, and this is the lowest that ended soundly, or the simplest that ties with it. It was then set between two perfect crystals at r²SCAN's lattice, which were held at the offset of that bicrystal's grains, and r²SCAN relaxed the 20 Å between them again, in a slab with about 7 Å or more of each. At 1.19 guests per nm², a learned potential proposed the guest's sites, r²SCAN relaxed 10 of them, and the lowest sound one was taken. Each denser cell starts from that site in a smaller repeat, with no new search, so it needn't be the lowest form at its coverage, and whether it would form wasn't calculated. Every cell was relaxed as a bicrystal with guests at one of its two boundaries, whose grains could part and slide, and then between perfect crystals as the clean one was. The guests are an ordered array, and not a random one. The dilute guest had no moment over 0.1 μB, so no cell has spin.", "tests": "On 15 ordered grain boundaries in 11 conductors, 25 Å of each crystal in the slab changed the resistance by at most 0.5%. Relaxing a region about 10 Å thicker around each of those boundaries changed its resistance by at most 2%. As a second code, SIESTA with TBtrans repeated 200 of our smaller ordered boundaries in PBEsol, on the same structures and by the same formula. Of those, 95 had a guest, and 183 were drawn at random. It gave no result on 2 more. Our DFT code's whole resistance differed from SIESTA's by a median 1.3%, and by at most 20%. In seven null tests, in which the guest was the host's own atom in a shaken supercell, the resistance came within 1.5% of the clean boundary's, and our margin for a real change is twice that. Without the refined run, what the guests add in the main method moved by a median 0.2% of the clean boundary's resistance, and by at most 3%, in 51 cells of 19 cases. A null test at copper's coherent twin was then 3.6% off, so without that run the margin is 7% at a boundary that reflects under a tenth.", "lab_check": "We found no usable measurement of what a known amount of an impurity adds to a boundary's resistance. On elemental metals' clean boundaries this method missed its lab check, as in earlier studies, since real polycrystals resisted up to several times as much.", "the_dilute_site": {"about": "In r²SCAN, PBEsol and RPBE, on r²SCAN's structures, scaled to each method's lattice, at a fixed length and at 0 K. A negative energy favours the boundary over the guest's lowest site in the bulk. In 20 tests, twice the area moved such an energy by about 0.04 eV on average (3 to 6% of the mean size), and by 0.2 eV at most. The lab check above isn't of these energies.", "sort": "an added atom", "distance_from_the_boundary's_plane_A": 0.11, "segregation_energy_eV": {"r²SCAN": -0.89, "PBEsol": -0.96, "RPBE": -0.84}}, "by_coverage": [{"guests_per_nm2": 1.19, "guests'_spacing_along_their_rows_and_between_those_A": [8.9, 9.4], "results": {"r²SCAN": {"specific_resistance_fOhm_m2": 0.864, "conductance_per_fOhm_m2": 0.5959, "perfect_crystal's_ballistic_conductance_per_fOhm_m2": 1.23, "percent_of_channels_reflected": 51.5, "program's_estimate_of_the_k_sum's_error_in_the_conductance_percent": 0.7}, "PBEsol": {"specific_resistance_fOhm_m2": 0.818, "conductance_per_fOhm_m2": 0.6226, "perfect_crystal's_ballistic_conductance_per_fOhm_m2": 1.27, "percent_of_channels_reflected": 50.9, "program's_estimate_of_the_k_sum's_error_in_the_conductance_percent": 0.7}, "LAK": {"specific_resistance_fOhm_m2": 0.925, "conductance_per_fOhm_m2": 0.5651, "perfect_crystal's_ballistic_conductance_per_fOhm_m2": 1.18, "percent_of_channels_reflected": 52.3, "program's_estimate_of_the_k_sum's_error_in_the_conductance_percent": 0.8}}, "clean_boundary's_specific_resistance_fOhm_m2": {"r²SCAN": 0.891, "PBEsol": 0.842, "LAK": 0.956}, "added_resistance_fOhm_m2": {"r²SCAN": -0.026, "PBEsol": -0.023, "LAK": -0.031}, "added_as_percent_of_the_clean": {"r²SCAN": -3, "PBEsol": -3, "LAK": -3}, "agreement": "The change is within our margin of 3% in some of the methods.", "in_r²SCAN": {"guest's_neighbours_within_1.25_times_its_shortest_bonds_A": {"Mo": [2.04, 2.08, 2.15, 2.15, 2.28, 2.47, 2.54]}, "widening_over_the_clean_boundary_A": 0.02, "grains'_slide_from_the_start_A": 0.02, "largest_change_in_a_distance_under_3.5_A_from_the_start_A": 0.09, "guest's_Bader_charge_e": -0.45}}, {"guests_per_nm2": 2.37, "guests'_spacing_along_their_rows_and_between_those_A": [5.2, 8.1], "doubts": ["Some of these results are doubtful; see the notes after them."], "results": {"r²SCAN": {"specific_resistance_fOhm_m2": 0.867, "conductance_per_fOhm_m2": 0.5948, "perfect_crystal's_ballistic_conductance_per_fOhm_m2": 1.23, "percent_of_channels_reflected": 51.6, "program's_estimate_of_the_k_sum's_error_in_the_conductance_percent": 0.7}, "PBEsol": {"specific_resistance_fOhm_m2": 0.826, "conductance_per_fOhm_m2": 0.6194, "perfect_crystal's_ballistic_conductance_per_fOhm_m2": 1.27, "percent_of_channels_reflected": 51.1, "program's_estimate_of_the_k_sum's_error_in_the_conductance_percent": 0.7}, "LAK": {"specific_resistance_fOhm_m2": 0.924, "conductance_per_fOhm_m2": 0.5656, "perfect_crystal's_ballistic_conductance_per_fOhm_m2": 1.18, "percent_of_channels_reflected": 52.2, "program's_estimate_of_the_k_sum's_error_in_the_conductance_percent": 0.7}}, "clean_boundary's_specific_resistance_fOhm_m2": {"r²SCAN": 0.891, "PBEsol": 0.842, "LAK": 0.956}, "added_resistance_fOhm_m2": {"r²SCAN": -0.023, "PBEsol": -0.016, "LAK": -0.033}, "added_as_percent_of_the_clean": {"r²SCAN": -3, "PBEsol": -2, "LAK": -3}, "agreement": "The change is within our margin of 3% in some of the methods.", "in_r²SCAN": {"guest's_neighbours_within_1.25_times_its_shortest_bonds_A": {"Mo": [2.05, 2.09, 2.11, 2.16, 2.33, 2.47, 2.53]}, "widening_over_the_clean_boundary_A": 0.05, "grains'_slide_from_the_start_A": 0.19, "largest_change_in_a_distance_under_3.5_A_from_the_start_A": 0.42, "guest's_Bader_charge_e": -0.44}, "notes_on_the_results": {"doubts": ["In LAK: the program didn't reach its target for the k-points."]}}, {"guests_per_nm2": 4.75, "guests'_spacing_along_their_rows_and_between_those_A": [4.5, 4.7], "results": {"r²SCAN": {"specific_resistance_fOhm_m2": 0.786, "conductance_per_fOhm_m2": 0.625, "perfect_crystal's_ballistic_conductance_per_fOhm_m2": 1.23, "percent_of_channels_reflected": 49.1, "program's_estimate_of_the_k_sum's_error_in_the_conductance_percent": 0.7}, "PBEsol": {"specific_resistance_fOhm_m2": 0.749, "conductance_per_fOhm_m2": 0.6499, "perfect_crystal's_ballistic_conductance_per_fOhm_m2": 1.27, "percent_of_channels_reflected": 48.7, "program's_estimate_of_the_k_sum's_error_in_the_conductance_percent": 0.8}, "LAK": {"specific_resistance_fOhm_m2": 0.829, "conductance_per_fOhm_m2": 0.5976, "perfect_crystal's_ballistic_conductance_per_fOhm_m2": 1.18, "percent_of_channels_reflected": 49.5, "program's_estimate_of_the_k_sum's_error_in_the_conductance_percent": 0.7}}, "clean_boundary's_specific_resistance_fOhm_m2": {"r²SCAN": 0.891, "PBEsol": 0.842, "LAK": 0.956}, "added_resistance_fOhm_m2": {"r²SCAN": -0.105, "PBEsol": -0.092, "LAK": -0.127}, "added_as_percent_of_the_clean": {"r²SCAN": -12, "PBEsol": -11, "LAK": -13}, "agreement": "All 3 methods with a value have it lower the resistance, by 11% to 13%.", "in_r²SCAN": {"guest's_neighbours_within_1.25_times_its_shortest_bonds_A": {"Mo": [2.06, 2.09, 2.12, 2.18, 2.38, 2.45, 2.46]}, "widening_over_the_clean_boundary_A": 0.07, "grains'_slide_from_the_start_A": 0.15, "largest_change_in_a_distance_under_3.5_A_from_the_start_A": 0.33, "guest's_Bader_charge_e": -0.45}}], "the_boundary": {"about": "In r²SCAN, for the clean boundary in the periodic bicrystal. A bond joins atoms within 3.8 Å. An atom is disturbed if its neighbours lie, as a root mean square, over a tenth of the shortest bond from their places in either grain.", "lattice_constants_A": [3.151, 3.151, 3.151], "energy_J_m2": 2.092, "excess_volume_A3_per_A2": 0.28, "repeat's_area_A2": 21.1, "the_boundary's_plane_is": "no mirror or glide plane", "disturbed_atoms_per_nm2": 28.5, "net_bonds_missing_per_nm2": 14.2, "shortest_distances_A": {"bicrystal": {"Mo–Mo": 2.55}, "bulk": {"Mo–Mo": 2.73}}}, "structure_at_4.75_guests_per_nm2": {"guest's_place_among_the_atoms_between_counted_from_0": 13, "repeat_in_the_plane_A": [[4.4559, 0.0, 0.0], [-2.2279, 4.7262, 0.0]], "lower_crystal": {"fills_the_heights_below_A": 3.956, "vectors_A": [[-4.4559, 0.0, 0.0], [-2.2279, -4.7262, 0.0], [2.2279, 2.1005, 0.7426]], "atoms_A": [["Mo", -1.116, 3.735, 6.556]]}, "atoms_between_A": [["Mo", 3.34, 2.155, 4.326], ["Mo", 1.112, 4.253, 5.062], ["Mo", 1.112, 1.627, 5.811], ["Mo", -1.116, 3.726, 6.545], ["Mo", 3.34, 1.093, 7.309], ["Mo", 1.112, 3.198, 8.033], ["Mo", 1.111, 0.573, 8.787], ["Mo", -1.116, 2.685, 9.506], ["Mo", 3.341, 0.038, 10.287], ["Mo", 1.113, 2.169, 10.996], ["Mo", -1.115, 4.206, 11.705], ["Mo", 3.341, 1.645, 12.403], ["Mo", 1.102, 3.686, 13.651], ["H", -0.981, 3.694, 13.758], ["Mo", 1.11, 1.028, 13.781], ["Mo", 3.343, 1.683, 15.146], ["Mo", -1.113, 4.24, 15.86], ["Mo", 1.116, 2.209, 16.547], ["Mo", 3.343, 0.077, 17.263], ["Mo", -1.113, 2.728, 18.041], ["Mo", 1.114, 0.617, 18.769], ["Mo", 1.115, 3.239, 19.516], ["Mo", 3.343, 1.133, 20.237], ["Mo", -1.113, 3.766, 21.005], ["Mo", 1.116, 1.668, 21.739], ["Mo", 1.116, 4.293, 22.486], ["Mo", 3.344, 2.195, 23.223]], "upper_crystal": {"fills_the_heights_above_A": 23.593, "vectors_A": [[4.4559, 0.0, 0.0], [2.2279, 4.7262, 0.0], [-2.2279, -2.1005, 0.7426]], "atoms_A": [["Mo", 3.344, 1.149, 20.251]]}}, "run_times": ["r²SCAN relaxation between two leads, in our DFT code, 2 runs (44 to 45 atoms): 60 to 82 s each on 16 vCPUs (AMD EPYC).", "r²SCAN relaxation of a bicrystal and its third vector, in our DFT code, 2 runs (144 to 145 atoms): 18 to 25 s each on one H200.", "r²SCAN relaxation between two leads, in our DFT code, 2 runs (89 to 177 atoms): 22 to 33 s each on one H200.", "r²SCAN transmission in our DFT code, 2 runs (133 to 265 atoms): 433 to 3,715 s each on one H200.", "PBEsol transmission in our DFT code, 2 runs (133 to 265 atoms): 366 to 3,576 s each on one H200.", "LAK transmission in our DFT code, 2 runs (133 to 265 atoms): 247 to 4,455 s each on one H200.", "r²SCAN transmission in our DFT code, 2 runs (66 to 67 atoms): 10,275 to 10,603 s each on 32 vCPUs (AMD EPYC, Intel Xeon).", "PBEsol transmission in our DFT code, 2 runs (66 to 67 atoms): 7,634 to 9,907 s each on 32 vCPUs (AMD EPYC, Intel Xeon).", "LAK transmission in our DFT code, 2 runs (66 to 67 atoms): 8,804 to 19,090 s each on 32 vCPUs (AMD EPYC).", "r²SCAN relaxation of a bicrystal and its third vector, in our DFT code, 4 runs (36 to 73 atoms): 45 to 313 s each on 16 vCPUs (AMD EPYC)."]}